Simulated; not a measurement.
{"formula": "Sr3Au4Sn4", "space_group": "Immm", "property": "surface energy and work function", "of": {"face": "(1 1 4)", "termination": "Au, with Au at 0.19 Å and Sn at 0.40 Å beneath it as cut"}, "method": {"name": "r²SCAN on a slab", "program": "dft", "known_error": "In our r²SCAN tests, work functions were 0.2 eV too low on average and up to 0.7 (37 faces of 16 crystals), and five elements' mean surface energies within 21% of measurement; compounds' are untested."}, "notes": ["The surface stress is rough: in our test on one face of a metal, it went from 0.8 to 1.9 N/m with the mesh and the thickness.", "The cut breaks 9.9 Sr–Au (3.46 to 3.53 Å), 9.9 Sr–Sn (3.49 to 3.89 Å), 5.9 Au–Sn (2.71 to 2.87 Å) and 2.0 Sn–Sn (3.22 Å) bonds per nm², for the two new faces together.", "The slab is bare and stoichiometric. A learned potential (PET-OMat) chose its cut and starting positions, from which r²SCAN relaxed it. A reconstruction may have been missed, and no other thickness was tried.", "The values leave out spin–orbit coupling."], "structure": {"cell": {"a": 4.366, "b": 4.711, "c": 28.678}, "sites": [["Sr", "2a", 0, 0, 0], ["Sr", "4j", 0.5, 0, 0.355], ["Au", "4i", 0, 0, 0.4518], ["Au", "4j", 0.5, 0, 0.1895], ["Sn", "4i", 0, 0, 0.2531], ["Sn", "4j", 0.5, 0, 0.095]], "relaxed_in": "r²SCAN", "starting_structure": "a calculated one from the Alexandria database", "slab": {"atoms": 44, "thickness_A": 11.7, "surface_cell": {"a": 6.42, "b": 15.94, "gamma": 80.2}}}, "values": {"surface_energy_J_per_m2": 0.52, "work_function_eV": 3.59, "tensile_surface_stress_averaged_over_directions_N_per_m": 0.5, "outer_atoms_move_out_from_slab_middle_A": {"Au": -0.51}}, "ground_state": {"method": "r²SCAN", "program": "dft", "energy_above_hull_meV_per_atom": 46, "magnetic_order": "none"}, "run_times": {"this_property": ["The learned potential PET-OMat, first guess at the structure, which DFT may not use (11 atoms): 8 s on 4 vCPUs (Intel Xeon).", "The learned potential PET-OMat, screening and relaxations of candidate slabs, 3 runs (at most 112 atoms): from 55 s (1 face) to 4.3 min (15 faces) on 16 vCPUs (Intel Xeon), summing to 6.3 min.", "r²SCAN relaxation in a fixed cell, 3 runs (cell with vacuum, 6 steps): from 1.7 min (55 atoms, 16 k-points) to 6.0 min (110 atoms, 10 k-points) on 16 vCPUs (Intel Xeon), summing to 9.9 min.", "r²SCAN single point, 6 runs: from 43 s (11 atoms, 720 k-points) to 3.7 min (110 atoms, 14 k-points, cell with vacuum) on 16 vCPUs (Intel Xeon), summing to 14 min.", "Together these used 8.0 vCPU-hours.", "These runs were for 3 cuts of its faces together."]}}